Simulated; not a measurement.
{"formula": "RbPbBi", "space_group": "Imm2", "property": "band gap", "method": {"name": "HSE06, without phonons or spin–orbit coupling, but for the values that name the coupling", "program": "dft", "known_error": "In our tests HSE06 closed several narrow gaps, of up to 0.3 eV, and an optical one of 0.75 eV. A zero can also be false where the real crystal has a lower symmetry."}, "structure": {"cell": {"a": 6.848, "b": 6.668, "c": 9.793}, "sites": [["Rb", "2a", 0, 0, 0], ["Rb", "2b", 0, 0.5, 0.2478], ["Pb", "4d", 0, 0.2405, 0.6121], ["Bi", "4c", 0.238, 0, 0.3871]], "relaxed_in": "r²SCAN+rVV10", "starting_structure": "a calculated one, made by putting other elements into a structure from the Materials Project or the Crystallography Open Database and relaxing it with the learned potential PET-OMat"}, "values": {"band_gap_eV": 0.0, "band_gap_with_spin_orbit_eV": 0.0}, "ground_state": {"method": "r²SCAN+rVV10", "program": "dft", "energy_above_hull_meV_per_atom": 0, "band_gap_eV": 0.0, "band_gap_with_spin_orbit_eV": 0.0, "magnetic_order": "none"}, "notes_on_the_results": {"notes": ["The valence and conduction bands overlap, by at least 0.53 eV.", "When HSE06 is made self-consistent with spin–orbit coupling, any gap is still under 0.05 eV."]}, "run_times": {"this_property": ["HSE06 single point with band energies (6 atoms, 4×4×4 k-mesh, bands at 6 k-points): 25 s on 16 vCPUs (AMD EPYC).", "HSE06+SOC single point with band energies (6 atoms, 4×4×4 k-mesh, bands at 3 k-points): 3.9 min on 16 vCPUs (Intel Xeon).", "Together these used 69 vCPU-minutes."]}}